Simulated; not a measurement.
{"formula": "Zr2ON2", "space_group": "P1", "property": "point defect", "of": {"defect": "interstitial O"}, "method": {"name": "DD-RSH-CAM supercell at one k-point, with the atoms held where r²SCAN left them after a search in PBEsol, and corrected for its size", "program": "VASP 6.6.1, with our DFT code for the band gap and the permittivities, and pydefect 0.10.1 for the correction"}, "notes": ["Charges from +2 to −2 were calculated, in a supercell of 80 atoms whose images lie 10.1 Å apart. There, at one mean-value k-point, away from Γ, VASP relaxed 16 defect structures with PBEsol, and then, with r²SCAN, the best at each charge that the defect held. A relaxation stops, often at its first step in the second functional, once it is predicted to gain under 4 meV more in the first or 8 meV in the second, and that gain is counted. One that runs out of steps may have up to 50 meV left. The size correction (after Kumagai and Oba) uses a static permittivity of 26 to 30 by axis.", "VASP then ran DD-RSH-CAM on three of the defect's structures and on the perfect cell, with the atoms held. Those are the states that were stable in r²SCAN or might become so, and the hybrid hasn't tested any other charge. The valence-band top is the perfect cell's highest level, moved by r²SCAN's step from its k-point to the true top, and the gap of 2.9 eV is DD-RSH-CAM's by our DFT code. DD-RSH-CAM's share of exact exchange falls from 100% at short range to 14% at long range, which is the inverse of the crystal's electronic permittivity, and is half way between at 0.3 Å. Where a band edge is made of d levels whose shell isn't full, DD-RSH-CAM's gap can be far too wide: by 1 to 3 eV in the monoxides from MnO to NiO (Liu et al., 2020, J. Phys.: Condens. Matter 32, 015502). In our tests it is 0.7 eV too wide in TiO₂, whose shell is empty, and in LiCoO₂, whose cobalt has no moment, it is 6.5 eV where HSE06 gives 4.2.", "Only its likeliest places were calculated, so a lower one may have been missed. Only the nearest neighbours are listed, so longer bonds may be left out.", "The remaining notes are on the crystal's structure and ground state.", "The gap in r²SCAN is typically 20 to 30% too narrow, by our tests."], "caution": "Some of these results are doubtful; see the notes after them.", "structure": {"cell": {"a": 8.784, "b": 8.788, "c": 8.79, "alpha": 109.63, "beta": 109.41, "gamma": 109.35}, "sites": [["Zr", "1a", 0, 0, 0], ["Zr", "1a", 0.0012, 0.4944, 0.5106], ["Zr", "1a", 0.0302, 0.2719, 0.8198], ["Zr", "1a", 0.21, 0.2385, 0.5383], ["Zr", "1a", 0.2387, 0.0142, 0.7858], ["Zr", "1a", 0.2442, 0.5279, 0.2992], ["Zr", "1a", 0.2882, 0.8159, 0.0389], ["Zr", "1a", 0.4627, 0.7696, 0.749], ["Zr", "1a", 0.4892, 0.0564, 0.5672], ["Zr", "1a", 0.5119, 0.5708, 0.0764], ["Zr", "1a", 0.529, 0.2729, 0.3287], ["Zr", "1a", 0.7157, 0.7443, 0.5426], ["Zr", "1a", 0.7391, 0.5291, 0.7797], ["Zr", "1a", 0.7413, 0.0186, 0.2923], ["Zr", "1a", 0.7876, 0.3154, 0.0439], ["Zr", "1a", 0.9616, 0.7697, 0.2564], ["O", "1a", 0.0242, 0.7512, 0.0315], ["O", "1a", 0.2342, 0.5567, 0.0456], ["O", "1a", 0.2908, 0.3005, 0.824], ["O", "1a", 0.4725, 0.4809, 0.2714], ["O", "1a", 0.5227, 0.0641, 0.8366], ["O", "1a", 0.7342, 0.2477, 0.2363], ["O", "1a", 0.7813, 0.2852, 0.7797], ["O", "1a", 0.9894, 0.0372, 0.2551], ["N", "1a", 0.0071, 0.2542, 0.0601], ["N", "1a", 0.0186, 0.5684, 0.2999], ["N", "1a", 0.2052, 0.7559, 0.7557], ["N", "1a", 0.2159, 0.9833, 0.5178], ["N", "1a", 0.2618, 0.49, 0.5256], ["N", "1a", 0.2816, 0.0721, 0.0606], ["N", "1a", 0.4769, 0.3012, 0.5524], ["N", "1a", 0.4851, 0.7976, 0.5154], ["N", "1a", 0.5129, 0.0191, 0.324], ["N", "1a", 0.5205, 0.7866, 0.0185], ["N", "1a", 0.7003, 0.5104, 0.012], ["N", "1a", 0.72, 0.7672, 0.8053], ["N", "1a", 0.7611, 0.7989, 0.3323], ["N", "1a", 0.7878, 0.5335, 0.556], ["N", "1a", 0.974, 0.2637, 0.5613], ["N", "1a", 0.9777, 0.9957, 0.742]], "relaxed_in": "r²SCAN", "starting_structure": "a calculated one from the Materials Project"}, "values": {"host_band_gap_eV": 2.94, "stable_charges": [0, -2], "further_charges_may_be_stable": true, "transition_levels": [{"charges": "0/-2", "above_valence_band_eV": 0.89, "below_conduction_band_eV": 2.05}]}, "ground_state": {"method": "r²SCAN", "program": "our DFT code", "energy_above_hull_meV_per_atom": 0, "magnetic_order": "none"}, "notes_on_the_results": {"notes": ["As the Fermi level rises through the gap, the defect's charge goes from 0 to −2. (0/−2) lies 0.89 eV above the valence-band top and 2.05 eV below the conduction-band bottom. It takes more than one electron at once (negative U), and there the charge −1 lies 0.26 eV higher. No positive state was found to be stable in the gap.", "Counting from the valence-band top, the study from r²SCAN's energies, in HSE06's gap of 2.6 eV, has (0/−2) at 0.57 eV. That puts (0/−2) 2.08 eV below HSE06's conduction-band bottom.", "At a charge of −2, it has 4 Zr at 2.15 to 2.19 Å, 3 O at 2.44 to 2.53 Å and 3 N at 2.52 to 2.60 Å. At a charge of 0, it has 1 N at 1.45 Å.", "At a charge of +1, r²SCAN's own state would be stable. It is left out, since this method can't put a further hole's energy on the same footing as the trapped first one's, so the defect may well turn positive.", "Another form of this crystal is 2 meV per atom lower, so this one may be unstable to a distortion that this supercell can't hold."], "on_the_method": {"known_error": "This sort of defect wasn't checked systematically, but donors' levels deeper than 0.1 eV were 0.4 eV from measured ones on average, and anion vacancies' 0.2 eV."}}, "run_times": {"this_property": ["Our DFT code, r²SCAN DFPT permittivity and Born charges with their ground state (40 atoms, 3×3×3 k-mesh, further k-points of its own for the field's response): 77 s on 16 vCPUs (Intel Xeon).", "Our DFT code, RPA@r²SCAN dielectric matrix at one q-point with its ground state (40 atoms, 1 k-point, 2,180 empty bands, 100 eV screening cutoff): 62 s on 16 vCPUs (Intel Xeon).", "Our DFT code, DD-RSH-CAM single point (40 atoms, 3×3×3 k-mesh): 7.8 min on 32 vCPUs (Intel Xeon).", "Our DFT code, DD-RSH-CAM's screened stand-in single point with band energies (40 atoms, 3×3×3 k-mesh, bands at 2 k-points): 10 min on 32 vCPUs (Intel Xeon).", "Our DFT code, r²SCAN single point (40 atoms, 3×3×3 k-mesh): 23 s on 16 vCPUs (Intel Xeon).", "Our DFT code, HSE06 single point with band energies (40 atoms, 3×3×3 k-mesh, bands at 2 k-points): 7.7 min on 32 vCPUs (Intel Xeon).", "Our DFT code, r²SCAN single point with band energies (40 atoms, 48 k-points, bands at 4 k-points): 19 s on 16 vCPUs (Intel Xeon).", "Our DFT code, r²SCAN DFPT Γ-point phonons, permittivity and Born charges with their ground state (40 atoms, 3×3×3 k-mesh, further k-points of its own for the field's response): 8.4 min on 16 vCPUs (Intel Xeon).", "pydefect, finite-size charge corrections, 24 runs: 2 to 6 s each on 4 vCPUs, summing to 67 s.", "Its runs, timed or not, include those on the perfect crystal, and the semilocal search for the defect's structures."]}}